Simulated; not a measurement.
{"formula": "SrCuSi", "space_group": "P-6m2", "property": "Bader charges", "method": {"name": "r²SCAN, with Bader's analysis of the density", "program": "our DFT code", "known_error": "In our tests on over 100 crystals, our DFT code's and VASP's mean charges of an element differed by 0.01 e in the median, and by about 0.3 e at most, in perchlorates, where our DFT code's match a calculation with all the electrons."}, "notes": ["A Bader charge is not an oxidation state: in a salt it's usually smaller, and in an alloy it also counts how the atoms share the space.", "Our own script averages the atoms' charges, and gives any maximum of the density on a bond between two like atoms of a non-metal or metalloid to those atoms.", "Electrons between the atoms, as in an electride, count as an atom's unless the density has a maximum there."], "structure": {"cell": {"a": 4.082, "c": 4.694}, "sites": [["Sr", "1a", 0, 0, 0], ["Cu", "1d", "1/3", "2/3", 0.5], ["Si", "1f", "2/3", "1/3", 0.5]], "relaxed_in": "r²SCAN", "starting_structure": "a calculated one from the Alexandria database"}, "values": {"mean_charges_e": {"Sr": 1.39, "Cu": -0.61, "Si": -0.78}, "mean_basin_volumes_Å3": {"Sr": 19.7, "Cu": 21.1, "Si": 26.9}}, "ground_state": {"method": "r²SCAN", "program": "our DFT code", "energy_above_hull_meV_per_atom": 36, "magnetic_order": "none"}, "run_times": {"this_property": ["Our DFT code, r²SCAN single point with Bader charges (3 atoms, 3,584 k-points): 22 s on 4 vCPUs (AMD EPYC)."]}}